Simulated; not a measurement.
{"formula": "NiTa2O6", "space_group": "P4_2/mnm", "property": "relaxed structure and ground state", "method": {"name": "r²SCAN0", "program": "dft", "in_general": "The crystal is relaxed with density functional theory in a plane-wave PAW code, using r²SCAN0, a hybrid of r²SCAN with a quarter of exact exchange, with spin. DFT starts from a learned potential's guess (PET-MAD or PET-OMat) where that lies near the starting structure, and from the starting structure too where the guess goes far. A few collinear magnetic orders are tried wherever a moment survives, and the relaxation keeps the starting symmetry unless such an order lowers it. All this is at 0 K, for perfectly ordered crystals, without zero-point energy, spin–orbit coupling, a Hubbard U or long-range dispersion forces. Here r²SCAN relaxes each crystal first and searches its magnetic orders. r²SCAN0 then relaxes it again on a coarser k-mesh, and its energy is corrected to the usual mesh by the change that r²SCAN shows between the two. In HSE06, where we tested it, that leaves an error of about 2 meV per atom in an insulator, and up to 20 in a metal. Where both functionals give a crystal no moments and a gap of over 0.15 eV, and r²SCAN shows that the coarser mesh displaces its structure, that is corrected in the same way.", "caveats": ["Elemental Ni's magnetic order and energy are in doubt, since its d orbitals have several states. In our tests in HSE06, a ferromagnet of lower symmetry lay 0.05 eV per atom below the cubic one that was compared."]}, "notes": ["Elemental Ni's magnetic order and energy are in doubt, since its d orbitals have several states. In our tests in HSE06, a ferromagnet of lower symmetry lay 0.05 eV per atom below the cubic one that was compared."], "structure": {"cell": {"a": 4.701, "c": 9.088}, "sites": [["Ni", "2a", 0, 0, 0], ["Ta", "4e", 0, 0, 0.3315], ["O", "4f", 0.3106, 0.3106, 0], ["O", "8j", 0.2973, 0.2973, 0.3253]], "relaxed_in": "r²SCAN0", "starting_structure": "a measured one from the Crystallography Open Database", "before_relaxation": {"space_group": "P4_2/mnm", "cell": {"a": 4.722, "c": 9.15}, "sites": [["Ni", "2a", 0, 0, 0], ["Ta", "4e", 0, 0, 0.3316], ["O", "4f", 0.307, 0.307, 0], ["O", "8j", 0.297, 0.297, 0.327]]}}, "values": {"volume_Å3_per_atom": 11.16, "density_g_per_cm3": 8.54, "formation_energy_eV_per_atom": -2.897, "band_gap_eV": 5.6, "least_direct_gap_eV": 5.66, "magnetic_order": "antiferromagnetic", "net_spin_moment_μB_per_formula_unit": 0.0, "largest_atomic_spin_moment_μB": 1.76}, "measured": ["Measured at an unlisted temperature: a = 4.722 Å and c = 9.150 Å (Müller-Buschbaum and Wichmann, Zeitschrift für anorganische und allgemeine Chemie, 1986; COD 2002356). The relaxed volume is 1.6% smaller. In the measured cell, the relaxed fractional coordinates put every atom within 0.03 Å of its measured place."], "notes_on_the_results": {"notes": ["Relaxed NiTa₂O₆: space group P4_2/mnm, 18 atoms in the primitive cell, 11.16 Å³ per atom, 8.54 g/cm³", "Neighbours: Ni has 6 O (2 at 2.06 and 4 at 2.08 Å) [NiO₆ octahedron, angles 81 to 99°]. Ta has 6 O (2 at 1.96 and 4 at 1.98 Å) [TaO₆ octahedron, angles 79 to 97°]. O1 has 2 Ta at 1.98 Å and 1 Ni at 2.06 Å. O2 has 2 Ta at 1.96 and 1.98 Å and 1 Ni at 2.08 Å. The shortest Ni–Ta distance is 3.01 Å and Ta–Ta 3.06 Å.", "Formation energy: −2.897 eV per atom, from fcc Ni (space group Fm-3m, antiferromagnetic in the lowest state that our search found in r²SCAN0, unlike the real metal), bcc Ta (space group Im-3m) and O₂ molecules.", "Magnetism: antiferromagnetic, with no net moment. Spins are opposed in half of the Ni–Ni pairs at 4.70 Å and in half at 5.63 Å. The spins form (100) layers 2.4 Å apart, two up and two down. The moments within atomic spheres, whose radii are about 0.4 of each atom's shortest bond and so grow with it, are Ni ±1.76 μB. r²SCAN searched the magnetic orders from six collinear starts, and its best with opposed spins was then relaxed in r²SCAN0, as were parallel spins. In r²SCAN0 it lies 2.4 meV per Ni below them. In r²SCAN itself, the best order with opposed spins lies 6.6 meV per Ni below parallel spins.", "r²SCAN had relaxed the crystal to 11.28 Å³ per atom.", "Band gap (r²SCAN0): 5.60 eV, indirect. The least direct gap is 5.66 eV. That is in the zone of the magnetic cell, which is twice as large as the crystal's primitive cell and folds its bands. On this structure r²SCAN's gap is 2.83 eV, and direct."]}, "run_times": {"this_calculation": ["r²SCAN single point, 11 runs: from 8 s (18 atoms, 36 k-points, light settings) to 77 s (36 atoms, 18 k-points, spin-polarised, light settings) on 4 vCPUs (AMD EPYC), summing to 6.3 min.", "r²SCAN single point, 5 runs (spin-polarised): from 9 s (36 atoms, 3×3×3 k-mesh, light settings) to 51 s (36 atoms, 108 k-points) on 16 vCPUs, summing to 2.6 min.", "r²SCAN relaxation (18 atoms, 75 k-points, spin-polarised, 6 steps): 22 s on 16 vCPUs (AMD EPYC).", "r²SCAN0 single point, 4 runs (spin-polarised): from 71 s (18 atoms, 32 k-points) to 8.1 min (36 atoms, 16 k-points) on 16 vCPUs (AMD EPYC), summing to 17 min.", "PBEsol+U single point, 2 runs (spin-polarised): 13 s (18 atoms, 18 k-points) and 48 s (36 atoms, 12 k-points) on 4 vCPUs (AMD EPYC).", "r²SCAN0 relaxation, 2 runs (spin-polarised, 7 steps): 3.6 min (18 atoms, 32 k-points) and 25 min (36 atoms, 16 k-points) on 16 vCPUs (AMD EPYC).", "r²SCAN single point with band energies, 3 runs (36 atoms, 108 k-points, spin-polarised): from 36 s (bands at 6 k-points) to 98 s (bands at 53 k-points) on 16 vCPUs (AMD EPYC), summing to 3.7 min.", "r²SCAN0 single point with band energies (36 atoms, 45 k-points, bands at 5 k-points, spin-polarised): 11 min on 32 vCPUs (Intel Xeon).", "Together these used 20 vCPU-hours."]}}